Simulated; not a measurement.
{"formula": "Cu2V2O7", "space_group": "C2/c", "property": "electric field gradients and quadrupole couplings", "method": {"name": "r²SCAN+U (U = 3 eV on Cu and 1 eV on V)", "program": "dft", "known_error": "In our tests on 74 crystals, none a known magnet or with a U, 83 quadrupole couplings lay typically 10% from the measured ones, but small ones can be far off, and in four salts with nearly degenerate d orbitals Fe's Mössbauer splittings were mostly 1.6 to 3 times too large."}, "notes": ["The gradients are for atoms at rest. Vzz is the tensor's principal value of largest size. A coupling is the size of eQVzz/h, for the isotope's tabulated quadrupole moment Q (Stone, IAEA, INDC(NDS)-0833, 2021). A site's number counts its element's sites in the structure's order.", "The gradients are those of the magnetic state, whose order, uneven filling of the orbitals or slight distortion can give a site a gradient or an asymmetry that the structure's symmetry forbids. Where it makes a site's atoms differ, the largest is given. An NQR line leaves out the hyperfine field of that order, which would split it.", "The remaining notes are on the crystal's structure and ground state.", "A crystal with this formula and space group has been made, but this one began from another, predicted structure, and needn't have the same arrangement of atoms.", "In our tests on ten oxides and oxychlorides of divalent Cu, the gap in r²SCAN with a U missed measured ones by 0.4 eV on average, and was from 1.0 too narrow to 0.4 too wide.", "r²SCAN+U can choose the wrong magnetic order, or give one to a crystal that really has none."], "caution": "Some of these results are doubtful; see the notes after them.", "values": {"sites": {"Cu": {"Vzz_1e21_V_per_m2": -8.77, "asymmetry": 0.24, "Vzz_axis": "at 85° to its shortest bond (to O)", "isotope": "63Cu", "quadrupole_coupling_size_MHz": 46.7, "highest_NQR_line_MHz": 23.6}, "V": {"Vzz_1e21_V_per_m2": -5.04, "asymmetry": 0.72, "isotope": "51V", "quadrupole_coupling_size_MHz": 6.33, "highest_NQR_line_MHz": 1.28}, "O1": {"Vzz_1e21_V_per_m2": 4.37, "asymmetry": 0.41, "isotope": "17O", "quadrupole_coupling_size_MHz": 2.7, "highest_NQR_line_MHz": 0.787}, "O2": {"Vzz_1e21_V_per_m2": 3.71, "asymmetry": 0.69, "isotope": "17O", "quadrupole_coupling_size_MHz": 2.3, "highest_NQR_line_MHz": 0.64}, "O3": {"Vzz_1e21_V_per_m2": 3.73, "asymmetry": 0.9, "isotope": "17O", "quadrupole_coupling_size_MHz": 2.31, "highest_NQR_line_MHz": 0.62}, "O4": {"Vzz_1e21_V_per_m2": -5.52, "asymmetry": 0.85, "isotope": "17O", "quadrupole_coupling_size_MHz": 3.41, "highest_NQR_line_MHz": 0.926}}}, "structure": {"cell": {"a": 7.599, "b": 10.371, "c": 6.959, "beta": 105.42}, "sites": [["Cu", "8f", 0.2195, 0.0154, 0.0445], ["V", "8f", 0.2109, 0.244, 0.7035], ["O", "4e", 0, 0.7086, 0.25], ["O", "8f", 0.1354, 0.1774, 0.1232], ["O", "8f", 0.1839, 0.3499, 0.4853], ["O", "8f", 0.2084, 0.077, 0.7825]], "relaxed_in": "r²SCAN+U (U = 3 eV on Cu and 1 eV on V)", "starting_structure": "a calculated one from the Alexandria database"}, "ground_state": {"method": "r²SCAN+U", "program": "dft", "energy_above_hull_meV_per_atom": 64, "magnetic_order": "antiferromagnetic"}, "notes_on_the_results": {"notes": ["By Löwdin's projections, Cu's d orbitals hold 9.27 electrons, and dxy + dx²−y² − (dxz + dyz)/2 − dz² is −0.61, with z along the axis of Vzz. These counts move charge from anions to cations, so they compare only between sites with like neighbours, and to about 0.03 electron. A positive imbalance makes Vzz more positive, but uneven p orbitals, which aren't counted, often outweigh it.", "Where the asymmetry is near 1, Vzz's sign and axis say little.", "The remaining notes are on the crystal's structure and ground state.", "The crystal lies 64 meV per atom above another structure of this formula, a measured one (COD 9009357) in space group C2/c too but with its atoms arranged differently.", "The electrons with a U may settle in several states, and this is the lowest that a search found in this cell."]}, "run_times": {"this_property": ["r²SCAN+U single point with electric field gradients (22 atoms, 160 k-points, spin-polarised): 67 s on 16 vCPUs (AMD EPYC).", "r²SCAN+U single point (22 atoms, 160 k-points, spin-polarised): 96 s on 16 vCPUs (AMD EPYC).", "Together these used 43 vCPU-minutes."]}}